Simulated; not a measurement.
{"formula": "CaLa2Mg", "space_group": "P4/mmm", "property": "magnetic ground state among collinear orders", "method": {"name": "r²SCAN", "program": "dft", "known_error": "On metals with no moment on V to Ni or in an f shell in our tests, it told rightly whether a magnet has a net moment or is an antiferromagnet in 4 of 7, gave moments to 7 of 18 that have no magnetic order, and made weak magnets' moments several times too large. Its competing phases and elements may have used any of our builds. Put on one zero, their energies agreed within 0.13 meV per atom in nine of ten, but about one magnetic run in fifty ended in another state."}, "notes": ["The moments are spins alone, and a site's is that within a sphere whose radius is about 0.4 of its atom's shortest bond."], "caution": "Some of these results are doubtful; see the notes after them.", "structure": {"cell": {"a": 4.047, "c": 8.833}, "sites": [["Ca", "1a", 0, 0, 0], ["La", "2h", 0.5, 0.5, 0.2889], ["Mg", "1b", 0, 0, 0.5]], "relaxed_in": "r²SCAN", "starting_structure": "a calculated one from the Alexandria database"}, "values": {"magnetic_order": "antiferromagnetic", "kind_of_order_is_decided_in_this_method": true, "net_moment_μB_per_formula_unit": 0.0}, "ground_state": {"method": "r²SCAN", "program": "dft", "energy_above_hull_meV_per_atom": 46}, "notes_on_the_results": {"notes": ["By their coarse meshes of k-points, the list's energies can be several meV off.", "Spins are parallel out to 3.73 Å, and opposed in half of the La–La pairs at 4.05 Å and in all at 5.10 Å. The spins form (101) layers 1.6 to 2.1 Å apart, two up and two down. Only some starts reach its moments, and DFT often gives such a metal moments that the real one lacks, so this one's may not be real.", "This is the lowest state found from 13 collinear starts. The list's distances and energies, per La, are from rougher runs with fewer k-points, on the structure relaxed from parallel spins. With the two compared states relaxed and with the full k-points, this state lies 4.2 meV per La below the state without moments."]}}